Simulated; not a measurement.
{"formula": "In2Ti3S8", "space_group": "C2/m", "property": "magnetic ground state among collinear orders", "method": {"name": "r²SCAN", "program": "dft", "known_error": "On metals with no moment on V to Ni or in an f shell in our tests, it told rightly whether a magnet has a net moment or is an antiferromagnet in 4 of 7, gave moments to 7 of 18 that have no magnetic order, and made weak magnets' moments several times too large. Its competing phases and elements may have used any of our builds. Put on one zero, their energies agreed within 0.13 meV per atom in nine of ten, but about one magnetic run in fifty ended in another state."}, "notes": ["The moments are spins alone, and a site's is that within a sphere whose radius is about 0.4 of its atom's shortest bond.", "A label such as Ti1 counts that element's sites, in the structure's order.", "r²SCAN can give a metal moments that are too large, or that the real one lacks, and can choose the wrong order."], "caution": "Some of these results are doubtful; see the notes after them.", "structure": {"cell": {"a": 12.808, "b": 7.315, "c": 6.305, "beta": 109.93}, "sites": [["In", "4i", 0.3161, 0, 0.8618], ["Ti", "2a", 0, 0, 0], ["Ti", "4h", 0, 0.2762, 0.5], ["S", "4i", 0.1076, 0, 0.74], ["S", "4i", 0.3739, 0, 0.2823], ["S", "8j", 0.1147, 0.2248, 0.2664]], "relaxed_in": "r²SCAN", "starting_structure": "a calculated one from the Alexandria database"}, "values": {"magnetic_order": "antiferromagnetic", "kind_of_order_is_decided_in_this_method": true, "net_moment_μB_per_formula_unit": 0.0, "site_moments_μB": {"Ti1": [0.52, -0.52], "Ti2": [0.42, -0.42]}, "list_of_orders": [{"order": "the ground state's order (spins opposed in none of the Ti1–Ti2 pairs at 3.74 Å and all at 6.31 Å)", "energy_meV_per_magnetic_atom": -14.9}, {"order": "spins opposed in all of the Ti1–Ti2 pairs at 3.74 Å and none at 6.31 Å", "energy_meV_per_magnetic_atom": -8.6}, {"order": "spins opposed in half of the Ti1–Ti2 pairs at 3.74 Å and all at 6.31 Å", "energy_meV_per_magnetic_atom": -6.4}, {"order": "spins opposed in half of the Ti1–Ti2 pairs at 3.74 Å and half at 6.31 Å", "energy_meV_per_magnetic_atom": -6.3}, {"order": "parallel spins", "energy_meV_per_magnetic_atom": 0}]}, "ground_state": {"method": "r²SCAN", "program": "dft", "energy_above_hull_meV_per_atom": 64}, "notes_on_the_results": {"notes": ["By their coarse meshes of k-points, the list's energies can be several meV off.", "Spins are parallel out to 6.16 Å, and opposed in all of the Ti1–Ti2 pairs at 6.31 Å and in all of the Ti2–Ti2 pairs at 6.42 Å. The spins form alternating (100) layers, 6.0 Å apart.", "This is the lowest state found from 14 collinear starts. The list's distances and energies, per Ti, are from rougher runs with fewer k-points, on the structure relaxed from parallel spins. With the full k-points, and relaxed only where that promised a gain, this state lies 14.6 meV per Ti below parallel spins. Relaxing this order promised next to no gain, so its structure is the one to which the parallel start relaxed. The list leaves out further states, from −4.1 up.", "The ground state's bands, in r²SCAN, touch or overlap only slightly, and that functional can close a real gap."]}}